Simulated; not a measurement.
{"formula": "CaAgBiTe3", "space_group": "P2_1/m", "property": "refractive index and optical absorption", "method": {"name": "r²SCAN with spin–orbit coupling, by independent particles, with the shift that would give HSE06's gap without the coupling, and without excitons, local fields or phonons", "program": "dft", "known_error": "In our tests it missed 15 measured gaps of compounds of Tl, Pb or Bi by 0.4 eV on average, mostly too low, and eight refractive indices were 4% too high."}, "notes": ["Each transition is smeared by 0.1 eV, which limits how well an onset is placed.", "The remaining notes are on the crystal's structure and ground state.", "The ground state's two gaps alone don't show whether spin–orbit coupling has inverted the bands.", "r²SCAN+rVV10 puts Cu's and Ag's filled d levels too high, so such a compound's gap is typically 0.6 to 1.1 eV too narrow, and can close.", "With spin–orbit coupling a gap in r²SCAN+rVV10 is usually too narrow, unless the bands are inverted, so it needn't be nearer the real one than the gap without."], "structure": {"cell": {"a": 8.813, "b": 4.363, "c": 9.788, "beta": 101.76}, "sites": [["Ag", "2e", 0.076, 0.25, 0.0784], ["Ca", "2e", 0.1798, 0.25, 0.7581], ["Bi", "2e", 0.6705, 0.25, 0.6613], ["Te", "2e", 0.0892, 0.25, 0.3765], ["Te", "2e", 0.5862, 0.25, 0.3394], ["Te", "2e", 0.7392, 0.25, 0.9926]], "relaxed_in": "r²SCAN+rVV10", "starting_structure": "a calculated one from the Alexandria database"}, "values": {"refractive_index_at_long_wavelengths": 3.89, "electronic_permittivity": 15.1, "refractive_index_at_589_nm": 4.11, "refractive_index_at_589_nm_by_polarisation": {"at 24° from c": 3.89, "along b": 4.02, "at 13° from a": 4.55}, "birefringence_at_long_wavelengths": 0.28, "birefringence_at_589_nm": 0.653, "abbe_number": null, "onset_of_direct_absorption_at_1_per_μm_eV": 0.87, "onset_above_band_gap_eV": 0.28, "onset_of_direct_absorption_at_10_per_μm_eV": 1.39, "direct_absorption_at_589_nm_per_μm": 43, "efficiency_of_an_ideal_solar_cell_0.5_μm_thick_by_direct_absorption_percent": 16.2}, "ground_state": {"method": "r²SCAN+rVV10", "program": "dft", "energy_above_hull_meV_per_atom": 64, "magnetic_order": "none"}, "notes_on_the_results": {"notes": ["Every transition is moved up by 0.27 eV, which without the coupling would make the least direct gap 1.56 eV, as in HSE06. The coupling narrows r²SCAN's least direct gap by 0.86 eV, to 0.42 eV, which the shift makes 0.70 eV. It narrows r²SCAN's band gap by 0.85 eV, and the same change turns the 1.45 eV in HSE06 into 0.60 eV.", "Some polarisation reaches 1 per μm at 0.81 eV, and at 1.02 eV all of them do, a spread of 0.21 eV. The first polarisation lies along b and the last at 27° from a, 90° apart.", "Up to 8 eV, the mean ε₂, smoothed by 0.1 eV, has peaks of 16 at 2.1 eV and 17 at 3.3 eV.", "Light of 589 nm lies above the direct gap, so the index there is the real part of a complex one, which we haven't tested and which can change fast with the wavelength. The mean index doesn't rise from 656 nm to 486, where it is 4.66 and 3.71, so it has no Abbe number.", "Sunlight (AM1.5G) offers 62.4 mA/cm² above the band gap of 0.60 eV, of which a film 500 nm thick on a mirror, with no reflection at its front, absorbs 54.2 by direct transitions. With only the radiative loss of a perfect absorber with that gap, a film's efficiency would be 16.2%.", "Without the coupling, by the same functional and shift, absorption would reach 1 per μm at 1.80 eV, which is 0.35 eV above its band gap of 1.45 eV; at 589 nm the absorption would be 12 per μm and the index 4.90; a film's efficiency would be 21.8%."]}, "run_times": {"this_property": ["r²SCAN single point, 2 runs (12 atoms): 13 s (30 k-points) and 27 s (100 k-points) on 4 vCPUs (AMD EPYC).", "r²SCAN single point with band energies, 3 runs (12 atoms, 30 k-points): from 11 s (bands at 52 k-points) to 16 s (bands at 85 k-points) on 16 vCPUs (AMD EPYC), summing to 38 s.", "r²SCAN single point with band energies (12 atoms, 30 k-points, bands at 22 k-points): 22 s on 4 vCPUs (AMD EPYC).", "HSE06 single point with band energies (12 atoms, 48 k-points, bands at 6 k-points): 41 s on 16 vCPUs (AMD EPYC).", "r²SCAN+SOC single point with band energies (12 atoms, 30 k-points, with a search for the band edges over many further k-points): 27 s on 16 vCPUs (Intel Xeon).", "r²SCAN+SOC ground state and band symmetries (12 atoms, 96 k-points): 2.7 min on 16 vCPUs (AMD EPYC).", "r²SCAN+SOC single point with independent-particle optics (12 atoms, 80 k-points, 640-point k-mesh for the optics, 334 bands): 10 min on 16 vCPUs (AMD EPYC).", "r²SCAN single point with independent-particle optics (12 atoms, 80 k-points, 640-point k-mesh for the optics, 167 bands): 76 s on 16 vCPUs (AMD EPYC).", "r²SCAN single point with independent-particle optics (12 atoms, 48 k-points, 167 bands, k·p interpolation between the k-points): 2.0 min on 4 vCPUs (AMD EPYC).", "Together these used 4.5 vCPU-hours."]}}